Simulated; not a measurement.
{"formula": "Sn2O(C4O4)·H2O", "space_group": "C2/m", "property": "spin–orbit splittings at the band edges", "method": {"name": "r²SCAN with spin–orbit coupling", "program": "dft", "known_error": "In our tests on 11 semiconductors with no atom heavier than tellurium, r²SCAN's split-off energies were typically 5% under the measured ones (in Carrier and Wei, arXiv:cond-mat/0403409), while its gaps are usually too narrow, and its spin splittings have had only one test against measurement (Sakano et al., arXiv:1205.3005)."}, "notes": ["The bands, and so the gap, were made self-consistent with spin–orbit coupling, with no atom moved.", "The crystal has an inversion, which with time reversal keeps every level twofold, so no band's spins are split.", "Coordinates of k are in the reciprocal axes of the conventional cell.", "The remaining notes are on the crystal's structure and ground state.", "The gap in r²SCAN+rVV10 is typically 20 to 30% too narrow, by our tests."], "structure": {"cell": {"a": 12.431, "b": 7.805, "c": 8.211, "beta": 120.61}, "sites": [["Sn", "4g", 0, 0.2129, 0], ["Sn", "4i", 0.3091, 0, 0.1587], ["H", "8j", 0.1193, 0.3966, 0.46], ["C", "8j", 0.1163, 0.0936, 0.4726], ["C", "8j", 0.1834, 0.0935, 0.6798], ["O", "4i", 0.1179, 0, 0.0463], ["O", "4i", 0.3448, 0, 0.4594], ["O", "8j", 0.0755, 0.2088, 0.3491], ["O", "8j", 0.2264, 0.2039, 0.8085]], "relaxed_in": "r²SCAN+rVV10", "starting_structure": "a measured one from the Crystallography Open Database"}, "values": {"r²SCAN_gap_without_the_coupling_eV": 2.34, "r²SCAN_gap_with_the_coupling_eV": 2.33, "valence_top_at": "near k = (0.42, 0, 0.1)", "conduction_bottom_at": "zone-boundary point k = (0.5, 0.5, 0)", "valence_spin_splitting_meV": 0, "valence_spin_splitting_coefficient_α_eV_Å": 0, "conduction_spin_splitting_meV": 0, "conduction_spin_splitting_coefficient_α_eV_Å": 0}, "ground_state": {"method": "r²SCAN+rVV10", "program": "dft", "energy_above_hull_meV_per_atom": 324, "magnetic_order": "none"}, "notes_on_the_results": {"notes": ["Without the coupling, neither edge is a threefold level that lies clear of the other bands, so no split-off energy is given."]}, "run_times": {"this_property": ["r²SCAN single point (28 atoms, 3×3×3 k-mesh): 12 s on 4 vCPUs (AMD EPYC).", "r²SCAN single point (28 atoms, 5×5×5 k-mesh): 10 s on 16 vCPUs (AMD EPYC).", "r²SCAN single point with band energies, 3 runs (28 atoms, 3×3×3 k-mesh): from 6 s (bands at 15 k-points) to 12 s (bands at 68 k-points) on 16 vCPUs (AMD EPYC), summing to 27 s.", "r²SCAN+SOC single point with band energies (28 atoms, 3×3×3 k-mesh, with a search for the band edges over many further k-points): 13 s on 16 vCPUs (AMD EPYC).", "Together these used 14 vCPU-minutes."]}}